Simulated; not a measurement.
{"formula": "CaLa5N6", "space_group": "C2/m", "property": "electric field gradients and quadrupole couplings", "method": {"name": "r²SCAN", "program": "dft", "known_error": "In our tests on 74 crystals, none a known magnet or with a U, 83 quadrupole couplings lay typically 10% from the measured ones, but small ones can be far off, and in four salts with nearly degenerate d orbitals Fe's Mössbauer splittings were mostly 1.6 to 3 times too large."}, "notes": ["The gradients are for atoms at rest. Vzz is the tensor's principal value of largest size. A coupling is the size of eQVzz/h, for the isotope's tabulated quadrupole moment Q (Stone, IAEA, INDC(NDS)-0833, 2021). A site's number counts its element's sites in the structure's order.", "The gradients are those of the magnetic state, whose order, uneven filling of the orbitals or slight distortion can give a site a gradient or an asymmetry that the structure's symmetry forbids. Where it makes a site's atoms differ, the largest is given. An NQR line leaves out the hyperfine field of that order, which would split it."], "caution": "Some of these results are doubtful; see the notes after them.", "values": {"sites": {"Ca": {"Vzz_1e21_V_per_m2": -1.77, "asymmetry": 0.09, "isotope": "43Ca", "quadrupole_coupling_size_MHz": 1.74, "highest_NQR_line_MHz": 0.373}, "La1": {"Vzz_1e21_V_per_m2": -8.45, "asymmetry": 0.44, "isotope": "139La", "quadrupole_coupling_size_MHz": 42.1, "highest_NQR_line_MHz": 8.84}, "La2": {"Vzz_1e21_V_per_m2": 5.79, "asymmetry": 0.28, "isotope": "139La", "quadrupole_coupling_size_MHz": 28.8, "highest_NQR_line_MHz": 6.13}, "La3": {"Vzz_1e21_V_per_m2": 7.27, "asymmetry": 0.13, "isotope": "139La", "quadrupole_coupling_size_MHz": 36.2, "highest_NQR_line_MHz": 7.75}, "N1": {"Vzz_1e21_V_per_m2": 0.33, "asymmetry": 0.39, "Vzz_axis": "along its bonds to Ca and La", "isotope": "14N", "quadrupole_coupling_size_MHz": 0.162, "highest_NQR_line_MHz": 0.138}, "N2": {"Vzz_1e21_V_per_m2": 1.54, "asymmetry": 0.93, "Vzz_axis": "towards a neighbouring La", "isotope": "14N", "quadrupole_coupling_size_MHz": 0.76, "highest_NQR_line_MHz": 0.746}}}, "structure": {"cell": {"a": 6.343, "b": 11.305, "c": 6.341, "beta": 107.19}, "sites": [["Ca", "2a", 0, 0, 0], ["La", "2d", 0, 0.5, 0.5], ["La", "4g", 0, 0.3352, 0], ["La", "4h", 0, 0.1632, 0.5], ["N", "4i", 0.2549, 0, 0.7466], ["N", "8j", 0.2451, 0.3295, 0.7468]], "relaxed_in": "r²SCAN", "starting_structure": "a calculated one from the Alexandria database"}, "ground_state": {"method": "r²SCAN", "program": "dft", "energy_above_hull_meV_per_atom": 49, "magnetic_order": "antiferromagnetic", "kind_of_order_is_decided_in_this_method": false}, "notes_on_the_results": {"notes": ["At N1, a coarser mesh of k-points changes the gradient by 8%.", "By Löwdin's projections, N1's p orbital along the axis of Vzz holds 1.39 electrons, and the two across it 1.39 each on average; N2's p orbital along the axis of Vzz holds 1.29 electrons, and the two across it 1.41 each on average. These counts move charge from anions to cations, so they compare only between sites with like neighbours, and to about 0.03 electron. In our tests an imbalance of under 0.2 electron followed the gradient poorly.", "At Ca, La1, La2 and La3, a coarser mesh of k-points may change the gradient by up to a quarter, or by 0.04 × 10²¹ V/m² where it is small.", "Where the asymmetry is near 1, Vzz's sign and axis say little.", "The remaining notes are on the crystal's structure and ground state.", "The magnetic order is undecided, since the lowest states are too close to rank with confidence. DFT often gives a metal weak moments that the real one lacks, so this one's may not be real.", "The ground state's Fermi level lies about 0.4 eV below a gap of about 0.4 eV, with 1 hole between them for every 12 atoms."]}, "run_times": {"this_property": ["r²SCAN single point with electric field gradients, 2 runs (12 atoms, spin-polarised): 67 s (432 k-points) and 1.7 min (840 k-points) on 16 vCPUs (AMD EPYC).", "r²SCAN single point (12 atoms, 432 k-points, spin-polarised): 84 s on 16 vCPUs (AMD EPYC).", "Together these used 67 vCPU-minutes."]}}